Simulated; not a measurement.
{"formula": "KPCl6", "space_group": "F-43m", "property": "spin–orbit splittings at the band edges", "method": {"name": "r²SCAN with spin–orbit coupling", "program": "dft", "known_error": "In our tests on 11 semiconductors with no atom heavier than tellurium, r²SCAN's split-off energies were typically 5% under the measured ones (in Carrier and Wei, arXiv:cond-mat/0403409), while its gaps are usually too narrow, and its spin splittings have had only one test against measurement (Sakano et al., arXiv:1205.3005)."}, "notes": ["The bands, and so the gap, were made self-consistent with spin–orbit coupling, with no atom moved.", "The remaining notes are on the crystal's structure and ground state.", "The gap of a halide in r²SCAN+rVV10 is typically 25 to 35% too narrow, by our tests."], "values": {"r²SCAN_gap_without_the_coupling_eV": 1.47, "r²SCAN_gap_with_the_coupling_eV": 1.45, "valence_top_at": "Γ", "conduction_bottom_at": "Γ", "valence_split_off_energy_eV": 0.071, "valence_spin_splitting_meV": 0, "conduction_spin_splitting_meV": 0, "conduction_spin_splitting_coefficient_α_eV_Å": "under 0.05"}, "structure": {"cell": {"a": 9.45}, "sites": [["K", "4a", 0, 0, 0], ["P", "4c", 0.25, 0.25, 0.25], ["Cl", "24g", 0.0217, 0.25, 0.25]], "relaxed_in": "r²SCAN+rVV10", "starting_structure": "a calculated one, made by putting other elements into a structure from the Materials Project or the Crystallography Open Database and relaxing it with the learned potential PET-OMat"}, "ground_state": {"method": "r²SCAN+rVV10", "program": "dft", "energy_above_hull_meV_per_atom": 29, "magnetic_order": "none"}, "notes_on_the_results": {"notes": ["Without the coupling, the valence edge at Γ is a threefold level. With it, the edge there is fourfold, counting spins, and a twofold level lies 71 meV lower, which is the split-off energy.", "Without the coupling, the conduction edge isn't a threefold level that lies clear of the other bands, so it gets no split-off energy.", "Spins at the valence edge: the band's two branches lie within 1 meV of each other. At Γ the level is fourfold, or nearly, so no one linear coefficient describes it.", "Spins at the conduction edge: the band's two branches lie within 1 meV of each other. Near Γ they have no splitting that is linear in k, or one with a coefficient under 0.05 eV Å."]}, "run_times": {"this_property": ["r²SCAN single point, 2 runs (8 atoms): 3 s (4×4×4 k-mesh) and 9 s (6×6×6 k-mesh) on 4 vCPUs (Intel Xeon).", "r²SCAN single point with band energies, 2 runs (8 atoms, 4×4×4 k-mesh): 9 s (bands at 2 k-points) and 10 s (bands at 20 k-points) on 4 vCPUs (Intel Xeon).", "r²SCAN+SOC single point with band energies (8 atoms, 4×4×4 k-mesh, with a search for the band edges over many further k-points): 17 s on 16 vCPUs (Intel Xeon).", "Together these used 6.6 vCPU-minutes."]}}